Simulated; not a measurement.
{"formula": "BiIrSe", "space_group": "P2_13", "property": "relaxed structure and formation energy", "method": {"name": "r²SCAN", "program": "dft", "known_error": "On compounds other than oxides and halides in our tests, it missed measured formation enthalpies by 0.06 eV per atom and volumes by 1.6% on average. Its competing phases and elements may have used one too. Put on one zero, their energies agreed within 0.13 meV per atom in nine of ten, but about one magnetic run in fifty ended in another state."}, "notes": ["A learned potential took the relaxation's first steps, and DFT finished it. No distortion of lower symmetry was looked for, except any that an order of spins or orbitals brings, so the crystal may be unstable against one.", "The values with spin–orbit coupling rest on a further run, with no atom moved. All the others leave it out. In our tests on four compounds of Pb, formation energies lay 0.12 eV per atom below measured enthalpies on average without the coupling, and 0.03 below with it.", "The hull is built from a list of measured and predicted phases of these elements, in the same method. Most of those were relaxed by a learned potential and then loosely by DFT, which in a few left the potential's cell as it was.", "In our tests the cohesive energies of 22 transition metals missed by 0.4 eV per atom on average, and a compound carries its elements' errors in proportion.", "Without spin–orbit coupling, which lowers free atoms of Tl, Pb, Bi and Po, the cohesive energy is too high.", "The formation energy is relative to rhombohedral Bi, fcc Ir and trigonal Se.", "Our list of phases has no other structure of this formula, so none was compared.", "Without spin–orbit coupling, the gap in r²SCAN of a compound of Pb, Bi or Po can be far wider than the real one, as it is in PbTe and Bi₂Te₃.", "With spin–orbit coupling a gap in r²SCAN is usually too narrow, so it needn't be nearer the real one than the gap without."], "values": {"formation_energy_eV_per_atom": -0.322, "energy_above_hull_meV_per_atom": 0, "cohesive_energy_eV_per_atom": 4.3, "band_gap_eV": 0.8, "gap_is_direct": false, "least_direct_gap_eV": 1.24, "density_g_per_cm3": 12.49, "volume_Å3_per_atom": 21.29, "magnetic_order": "none", "formation_energy_with_spin_orbit_eV_per_atom": -0.275, "band_gap_with_spin_orbit_eV": 0.64, "least_direct_gap_with_spin_orbit_eV": 1.07, "dimensions_of_bonding": 3, "is_polar": false, "nearest_neighbours_Å": {"Ir–Se": 2.57, "Bi–Ir": 2.7}, "neighbours": {"Bi": "3 Ir at 2.70 Å and 1 Se at 2.75 Å [6 more Se at 3.50 to 3.60 Å]", "Ir": "3 Se at 2.57 Å and 3 Bi at 2.70 Å", "Se": "3 Ir at 2.57 Å and 1 Bi at 2.75 Å"}, "shortest_distances_of_other_pairs_Å": {"Bi–Bi": 3.89}, "lowest_mixture_of_other_formulas": [{"formula": "Bi2Se3", "space_group": "R-3m", "share_of_atoms": 0.556, "formation_energy_eV_per_atom": -0.431, "structure_is_from": "the Materials Project"}, {"formula": "Ir", "share_of_atoms": 0.278}, {"formula": "IrBi2", "space_group": "P2_1/c", "share_of_atoms": 0.167, "formation_energy_eV_per_atom": -0.058, "structure_is_from": "the Materials Project"}], "energy_above_that_mixture_meV_per_atom": -73}, "measured": ["Measured: density 12.82 g/cm³ (pyrite type, 298 K, ordered, X-ray density)."], "structure": {"cell": {"a": 6.345}, "sites": [["Bi", "4a", 0.3703, 0.3703, 0.3703], ["Ir", "4a", 0.0132, 0.0132, 0.0132], ["Se", "4a", 0.6208, 0.6208, 0.6208]], "relaxed_in": "r²SCAN", "before_relaxation": {"source": "a calculated one from the Materials Project", "space_group": "P2_13", "cell": {"a": 6.347}, "sites": [["Bi", "4a", 0.3699, 0.3699, 0.3699], ["Ir", "4a", 0.0132, 0.0132, 0.0132], ["Se", "4a", 0.6206, 0.6206, 0.6206]]}}, "notes_on_the_results": {"notes": ["Through its 3 Se, Ir shares corners with 6 Ir (Ir–Se–Ir 117°). That count leaves out Bi.", "The relaxed crystal is itself among the listed phases, one from the Materials Project, and the Materials Project or the COD lists a sample in its space group.", "No moments survive from a start with parallel spins.", "The band gap is indirect, from a point near k = (0.35, 0, 0.32) to a point near k = (0.46, 0.46, 0.46). The least direct gap lies at a point near k = (0.3, 0.03, 0.24). Here k is in the reciprocal axes of the conventional cell."]}, "run_times": {"relaxation_and_ground_state": ["r²SCAN single point, 4 runs (12 atoms): from 10 s (54 k-points) to 16 s (54 k-points, spin-polarised) on 4 vCPUs (AMD EPYC), summing to 50 s.", "r²SCAN relaxation (12 atoms, 5×5×5 k-mesh, 5 steps): 22 s on 4 vCPUs (AMD EPYC).", "r²SCAN single point with band energies, 5 runs (12 atoms, 5×5×5 k-mesh): from 15 s (bands at 7 k-points) to 25 s (bands at 36 k-points) on 4 vCPUs (AMD EPYC), summing to 1.7 min.", "r²SCAN+SOC single point with band energies, 3 runs (12 atoms, 54 k-points): from 17 s to 21 s (both of those: bands at 12 k-points) on 16 vCPUs (AMD EPYC), summing to 56 s.", "Together these used 27 vCPU-minutes."]}}